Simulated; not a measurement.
{"formula": "EuMnOS", "space_group": "P6_3mc", "property": "altermagnetism and spin splitting", "method": {"name": "r²SCAN", "program": "dft", "known_error": "Its classing of a given order agreed with a second analysis for all 137 antiferromagnets in our tests, so it is as sure as the calculated order and structure."}, "notes": ["These values belong to the calculated collinear order, which may well not be the real one, and another order would have others.", "The remaining notes are on the crystal's structure and ground state.", "r²SCAN can make the volume of a compound of divalent Eu 5% too small.", "r²SCAN puts europium's filled 4f states too high, so the real gap may be much wider than r²SCAN's.", "r²SCAN can choose the wrong magnetic order, or give one to a crystal that really has none."], "caution": "The crystal's structure or ground state is in some doubt; see the notes after the results.", "structure": {"cell": {"a": 3.913, "c": 11.362}, "sites": [["Eu", "2b", "1/3", "2/3", 0], ["Mn", "2a", 0, 0, 0.2365], ["O", "2a", 0, 0, 0.0662], ["S", "2b", "1/3", "2/3", 0.3135]], "relaxed_in": "r²SCAN", "starting_structure": "a calculated one from the Alexandria database"}, "values": {"is_altermagnet": false, "largest_spin_moment_within_a_sphere_μB": 6.58, "best_other_order_less_best_altermagnet_meV_per_magnetic_atom": -38}, "ground_state": {"method": "r²SCAN", "program": "dft", "energy_above_hull_meV_per_atom": 0, "magnetic_order": "antiferromagnetic", "kind_of_order_is_decided_in_this_method": false}, "notes_on_the_results": {"notes": ["In the calculated order, Mn spins are opposed in 2/3 of the Mn–Mn pairs at 3.91 Å. In the calculated order, Eu spins are opposed in 2/3 of the Eu–Eu pairs at 3.91 Å. The real crystal's pattern can be another.", "It isn't an altermagnet, since a translation takes one spin's atoms to the other's, which makes the two spins' bands the same at every k-point. Of the orders that were searched, the best altermagnet lies 38 meV per Eu or Mn atom higher. That compares the best order of each sort on the structure and k-points of the search's rougher runs, and so leaves out what each gains by relaxing.", "The remaining notes are on the crystal's structure and ground state.", "The magnetic order is undecided, since the states that were compared may fill their orbitals differently.", "In its magnetic order, a distortion shifts atoms by up to 0.03 Å, which is averaged out in the structure that is given."]}}